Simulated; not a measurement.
{"formula": "Ce2SbBr2", "space_group": "P-3m1", "property": "relaxed structure and formation energy", "method": {"name": "r²SCAN+rVV10", "program": "our DFT code", "known_error": "On layered crystals in our tests, it missed measured formation enthalpies by 0.08 eV per atom and volumes by 1.9% on average. Its competing phases and elements may have used any of our builds. Put on one zero, their energies agreed within 0.13 meV per atom in nine of ten, but about one magnetic run in fifty ended in another state."}, "notes": ["A learned potential took the relaxation's first steps, and DFT finished it. No distortion of lower symmetry was looked for, except any that an order of spins or orbitals brings, so the crystal may be unstable against one.", "The values with spin–orbit coupling rest on a further run, with no atom moved and the spins started along c. All the others leave it out. In our tests on six compounds, our DFT code and VASP differed by 0.01 eV per atom on average in the coupling's effect on the formation energy.", "The hull is built from a list of measured and predicted phases of these elements, in the same method. Most of those were relaxed by a learned potential and then loosely by DFT, which in a few left the potential's cell as it was.", "The states at the Fermi level are averaged over about 0.1 eV.", "The formation energy is relative to fcc Ce, rhombohedral Sb and solid Br₂.", "r²SCAN leaves the 4f electron of trivalent Ce at the Fermi level, which can make an insulator a metal. A partly filled 4f shell has several states in r²SCAN, and a calculation can end in one that is up to 0.1 eV per atom above the lowest.", "Without a U, r²SCAN+rVV10 can turn an insulating oxide or halide with moments into a metal.", "r²SCAN+rVV10 can give a metal moments that are too large, or that the real one lacks, and can choose the wrong order.", "The moment on Ce is the spin alone, without the orbital moment, which opposes the spin and is usually larger."], "caution": "Some of these results are doubtful; see the notes after them.", "values": {"formation_energy_eV_per_atom": -1.744, "energy_above_hull_meV_per_atom": 6, "cohesive_energy_eV_per_atom": 4.63, "band_gap_eV": 0.0, "states_at_fermi_level_per_eV_per_atom": 0.73, "unenhanced_sommerfeld_coefficient_mJ_per_K2_per_mol_of_atoms": 1.73, "density_g_per_cm3": 5.48, "volume_Å3_per_atom": 34.05, "magnetic_order": "antiferromagnetic", "kind_of_order_is_decided_in_this_method": false, "net_moment_μB_per_formula_unit": 0.0, "formation_energy_with_spin_orbit_eV_per_atom": -1.68, "band_gap_with_spin_orbit_eV": 0.0, "states_at_fermi_level_with_spin_orbit_per_eV_per_atom": 0.97, "dimensions_of_bonding": 2, "is_polar": false, "nearest_neighbours_Å": {"Ce–Br": 3.08, "Ce–Sb": 3.15}, "neighbours": {"Ce": "3 Br at 3.08 Å and 3 Sb at 3.15 Å", "Sb": "6 Ce at 3.15 Å [octahedron]", "Br": "3 Ce at 3.08 Å"}, "lowest_mixture_of_other_formulas": [{"formula": "Ce2Br5", "space_group": "P2_1/m", "share_of_atoms": 0.497, "formation_energy_eV_per_atom": -2.117, "structure_is_from": "the Materials Project"}, {"formula": "Ce6Sb5Br", "space_group": "C2/m", "share_of_atoms": 0.387, "formation_energy_eV_per_atom": -1.415, "structure_is_from": "Alexandria"}, {"formula": "Ce5Sb3Br", "space_group": "P6_3/mcm", "share_of_atoms": 0.116, "formation_energy_eV_per_atom": -1.301, "structure_is_by_analogy": true}], "energy_above_that_mixture_meV_per_atom": 6}, "structure": {"cell": {"a": 4.445, "c": 9.948}, "sites": [["Ce", "2d", "1/3", "2/3", 0.1835], ["Sb", "1a", 0, 0, 0], ["Br", "2d", "1/3", "2/3", 0.6457]], "relaxed_in": "r²SCAN+rVV10", "before_relaxation": {"source": "a calculated one from the Open Quantum Materials Database", "space_group": "P-3m1", "cell": {"a": 4.446, "c": 10.655}, "sites": [["Ce", "2d", "1/3", "2/3", 0.1715], ["Sb", "1a", 0, 0, 0], ["Br", "2d", "1/3", "2/3", 0.6621]]}}, "notes_on_the_results": {"notes": ["Through its 3 Br, Ce shares corners with 6 Ce (Ce–Br–Ce 92°). That count leaves out Sb.", "The strongest bonds, judged by their lengths, form layers, and the shortest contact between those is Br–Br at 3.87 Å.", "Another structure of this formula, one from OQMD in space group P-3m1 too, with much the same sites, lies 13 meV per atom above the crystal.", "The magnetic order is undecided, since the states that were compared may fill their orbitals differently.", "Spin–orbit coupling's change in the states at the Fermi level is so large that it may come from a sharp peak in the density of states, and is then unreliable."]}, "run_times": {"relaxation_and_ground_state": ["The learned potential PET-MAD, first guess at the structure, which DFT may not use (5 atoms): 22 s on 4 vCPUs (Intel Xeon).", "Our DFT code, r²SCAN+rVV10 single point, 4 runs (5 atoms, spin-polarised): from 50 s (81 k-points) to 2.5 min (243 k-points, light settings) on 4 vCPUs (Intel Xeon), summing to 5.3 min.", "Our DFT code, r²SCAN+rVV10 single point, 7 runs (spin-polarised, light settings): from 21 s (10 atoms, 128 k-points) to 11 min (20 atoms, 64 k-points) on 16 vCPUs (Intel Xeon), summing to 16 min.", "Our DFT code, r²SCAN+rVV10 relaxation, 4 runs (spin-polarised): from 93 s (5 atoms, 605 k-points, 6 steps) to 2.3 min (5 atoms, 576 k-points, 7 steps) on 16 vCPUs (Intel Xeon), summing to 7.8 min.", "Our DFT code, r²SCAN+rVV10 single point (5 atoms, 243 k-points, light settings): 20 s on 4 vCPUs (Intel Xeon).", "Our DFT code, r²SCAN+rVV10 single point with band energies (10 atoms, 288 k-points, bands at 111 k-points, spin-polarised): 65 s on 16 vCPUs (Intel Xeon).", "Our DFT code, r²SCAN+rVV10 single point with density of states (10 atoms, 98 k-points, 784-point k-mesh for the density of states, spin-polarised): 56 s on 16 vCPUs (Intel Xeon).", "Our DFT code, r²SCAN+rVV10+SOC single point with density of states (10 atoms, 98 k-points, 784-point k-mesh for the density of states): 9.3 min on 16 vCPUs (Intel Xeon).", "Together these used 9.8 vCPU-hours."]}}